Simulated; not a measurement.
{"formula": "YZr11", "space_group": "P6/mmm", "property": "Bader charges", "method": {"name": "r²SCAN, with Bader's analysis of the density", "program": "our DFT code", "known_error": "In our tests on over 100 crystals, our DFT code's and VASP's mean charges of an element differed by 0.01 e in the median, and by about 0.3 e at most, in perchlorates, where our DFT code's match a calculation with all the electrons."}, "notes": ["Sites are numbered by element in the order of the structure's list, and are given only where an element's atoms differ by 0.05 e or more.", "A Bader charge is not an oxidation state: in a salt it's usually smaller, and in an alloy it also counts how the atoms share the space.", "Our own script averages the atoms' charges, and gives any maximum of the density on a bond between two like atoms of a non-metal or metalloid to those atoms.", "Electrons between the atoms, as in an electride, count as an atom's unless the density has a maximum there."], "structure": {"cell": {"a": 10.228, "c": 3.188}, "sites": [["Y", "1a", 0, 0, 0], ["Zr", "2c", "1/3", "2/3", 0], ["Zr", "3f", 0.5, 0, 0], ["Zr", "6m", 0.176, 0.352, 0.5]], "relaxed_in": "r²SCAN", "starting_structure": "a calculated one from the Alexandria database"}, "values": {"mean_charges_e": {"Y": 1.17, "Zr": -0.11}, "charges_of_unlike_sites_e": {"Zr1": -0.63, "Zr2": 0.24, "Zr3": -0.11}, "mean_basin_volumes_Å3": {"Y": 18.9, "Zr": 24.5}}, "ground_state": {"method": "r²SCAN", "program": "our DFT code", "energy_above_hull_meV_per_atom": 66, "magnetic_order": "none"}, "run_times": {"this_property": ["Our DFT code, r²SCAN single point with Bader charges (12 atoms, 400 k-points): 52 s on 4 vCPUs (AMD EPYC)."]}}